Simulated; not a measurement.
{"formula": "AuSn5Se4", "space_group": "I4/mmm", "property": "relaxed structure and formation energy", "method": {"name": "r²SCAN+rVV10", "program": "dft", "known_error": "On compounds with a large volume per atom in our tests, it missed measured formation enthalpies by 0.06 eV per atom and volumes by 1.7% on average. Its competing phases and elements may have used any of our builds. Put on one zero, their energies agreed within 0.13 meV per atom in nine of ten, but about one magnetic run in fifty ended in another state."}, "notes": ["A learned potential took the relaxation's first steps, and DFT finished it. No distortion of lower symmetry was looked for, except any that an order of spins or orbitals brings, so the crystal may be unstable against one.", "The values with spin–orbit coupling rest on a further run, with no atom moved. All the others leave it out.", "The hull is built from a list of measured and predicted phases of these elements, in the same method. Most of those were relaxed by a learned potential and then loosely by DFT, which in a few left the potential's cell as it was.", "In our tests the cohesive energies of 22 transition metals missed by 0.4 eV per atom on average, and a compound carries its elements' errors in proportion.", "The states at the Fermi level are averaged over about 0.1 eV.", "A label such as Sn1 counts that element's sites, in the structure's order.", "The formation energy is relative to fcc Au, grey Sn and trigonal Se.", "Our list of phases has no other structure of this formula, so none was compared."], "structure": {"cell": {"a": 4.171, "c": 29.447}, "sites": [["Au", "2a", 0, 0, 0], ["Sn", "2b", 0, 0, 0.5], ["Sn", "4e", 0, 0, 0.0952], ["Sn", "4e", 0, 0, 0.2999], ["Se", "4e", 0, 0, 0.196], ["Se", "4e", 0, 0, 0.3983]], "relaxed_in": "r²SCAN+rVV10", "before_relaxation": {"source": "a calculated one from the Alexandria database", "space_group": "I4/mmm", "cell": {"a": 4.231, "c": 29.842}, "sites": [["Au", "2a", 0, 0, 0], ["Sn", "2b", 0, 0, 0.5], ["Sn", "4e", 0, 0, 0.096], ["Sn", "4e", 0, 0, 0.3], ["Se", "4e", 0, 0, 0.1971], ["Se", "4e", 0, 0, 0.3985]]}}, "values": {"formation_energy_eV_per_atom": -0.353, "energy_above_hull_meV_per_atom": 57, "cohesive_energy_eV_per_atom": 3.55, "band_gap_eV": 0.0, "states_at_fermi_level_per_eV_per_atom": 0.21, "unenhanced_sommerfeld_coefficient_mJ_per_K2_per_mol_of_atoms": 0.5, "density_g_per_cm3": 7.17, "volume_Å3_per_atom": 25.61, "magnetic_order": "none", "formation_energy_with_spin_orbit_eV_per_atom": -0.345, "band_gap_with_spin_orbit_eV": 0.0, "states_at_fermi_level_with_spin_orbit_per_eV_per_atom": 0.22, "dimensions_of_bonding": 3, "is_polar": false, "nearest_neighbours_Å": {"Au–Sn": 2.8, "Sn–Se": 2.9}, "neighbours": {"Au": "6 Sn (2 at 2.80 and 4 at 2.95 Å) [octahedron]", "Sn1": "4 Au at 2.95 Å and 2 Se at 2.99 Å", "Sn2": "1 Au at 2.80 Å and 5 Se (4 at 2.96 and 1 at 2.97 Å)", "Sn3": "6 Se (1 at 2.90, 4 at 2.95 and 1 at 3.06 Å) [SnSe₆ octahedron]", "Se1": "6 Sn (4 at 2.95, 1 at 2.97 and 1 at 3.06 Å)", "Se2": "6 Sn (1 at 2.90, 4 at 2.96 and 1 at 2.99 Å)"}, "lowest_mixture_of_other_formulas": [{"formula": "SnSe", "space_group": "Pnma", "share_of_atoms": 0.8, "formation_energy_eV_per_atom": -0.478, "structure_is_from": "the Materials Project"}, {"formula": "AuSn", "space_group": "P6_3/mmc", "share_of_atoms": 0.2, "formation_energy_eV_per_atom": -0.135, "structure_is_from": "the Materials Project"}], "energy_above_that_mixture_meV_per_atom": 57}, "notes_on_the_results": {"notes": ["Through its 2 Se, Sn1 shares corners with 10 Sn (Sn–Se–Sn 86 to 180°). Through its 5 Se, Sn2 shares edges with 8 Sn, and corners with 9 Sn (Sn–Se–Sn 86 to 180°). Through its 6 Se, Sn3 shares edges with 12 Sn, and corners with 6 Sn (Sn–Se–Sn 175 to 180°). That count leaves out Au.", "The relaxed crystal is itself among the listed phases, one from Alexandria.", "No lower state came from starting with parallel spins."]}, "run_times": {"relaxation_and_ground_state": ["The learned potential PET-MAD, first guess at the structure, which DFT may not use (10 atoms): 13 s on 4 vCPUs (AMD EPYC).", "r²SCAN+rVV10 single point, 4 runs (10 atoms): from 9 s (144 k-points, light settings) to 14 s (144 k-points, spin-polarised, light settings) on 4 vCPUs, summing to 47 s.", "r²SCAN+rVV10 relaxation, 2 runs (10 atoms): 7 s (400 k-points, 3 steps) and 17 s (243 k-points, 6 steps) on 16 vCPUs.", "r²SCAN+rVV10 single point with band energies (10 atoms, 200 k-points, bands at 106 k-points): 8 s on 16 vCPUs (Intel Xeon).", "r²SCAN+rVV10 single point with density of states (10 atoms, 81 k-points, 648-point k-mesh for the density of states): 15 s on 4 vCPUs (Intel Xeon 6975P-C).", "r²SCAN+rVV10+SOC single point with density of states (10 atoms, 81 k-points, 648-point k-mesh for the density of states): 77 s on 4 vCPUs (Intel Xeon 6975P-C).", "Together these used 19 vCPU-minutes."]}}